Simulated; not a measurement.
{"formula": "CaScB12", "space_group": "P4/mmm", "property": "optical response and colour of a metal", "method": {"name": "r²SCAN", "program": "dft", "known_error": "In our tests on 21 metals, its reflectance near 633 nm missed the measured one by 4 percentage points in the median, but by 19 to 28 in copper, TiN and AuAl₂, and in an earlier test by 38 in VN."}, "notes": ["The spectrum is that of independent particles, without local fields or spin–orbit coupling. The free electrons' damping isn't calculated, but taken as 0.1 eV. The transitions between bands are smeared by 0.1 eV, and their lifetimes, which would smooth peaks and dips, are left out.", "A reflectance is a flat surface's at normal incidence, and the colour is that of its mirror reflection in daylight. They and ε are means over polarisations. The film is free-standing and has that mean ε, and the sunlight is AM1.5G. The sphere is far smaller than the wavelength, and a value for a range is a mean over photon energy.", "The lowest plasmon is taken as the first energy at which ε₁ rises through zero with an ε₂ under 2, or under 5 if that zero is sharp. The strongest peak of energy loss can lie far higher."], "values": {"unscreened_plasma_energy_of_free_electrons_eV": 3.08, "least_unscreened_plasma_energy_over_polarisations_eV": 2.37, "polarisation_of_plasmon_and_onset": "across c", "lowest_plasmon_eV": 1.16, "interband_onset_eV": null, "width_of_clear_window_above_plasmon_eV": 0.27, "reflectance_percent": {"450 nm": 32, "550 nm": 32, "633 nm": 30, "650 nm": 29}, "permittivity_at_633_nm": {"ε1": 9.5, "ε2": 5.3}, "interband_ε2": {"0.5 eV": 8.9, "0.75 eV": 1.3, "1 eV": 1.7, "1.25 eV": 6.1, "1.5 eV": 3.8, "2 eV": 5.6, "3 eV": 6.6, "5 eV": 8.1}, "colour_CIELAB": {"L*": 63, "a*": -1, "b*": 1, "C*": 1}, "sunlight_absorbed_by_an_opaque_piece_percent": 65, "daylight_through_a_10_nm_film_percent": 48, "width_of_hyperbolic_range_eV": 0.46, "absorption_of_a_small_sphere_in_water_um2_per_um3": {"400 to 700 nm": 11, "700 to 1350 nm": 10}, "mean_interband_ε2_from_800_to_2500_nm": 3.7}, "structure": {"cell": {"a": 4.093, "c": 8.193}, "sites": [["Ca", "1a", 0, 0, 0], ["Sc", "1b", 0, 0, 0.5], ["B", "2h", 0.5, 0.5, 0.1015], ["B", "2h", 0.5, 0.5, 0.4013], ["B", "8t", 0.2, 0.5, 0.2527]], "relaxed_in": "r²SCAN", "starting_structure": "a calculated one from the Alexandria database"}, "ground_state": {"method": "r²SCAN", "program": "dft", "energy_above_hull_meV_per_atom": 70, "magnetic_order": "none"}, "notes_on_the_results": {"notes": ["The free electrons' plasma energy is 3.08 eV (3.4 across c and 2.4 along c). The plasmon is given for light polarised across c, where the crystal conducts best. With the transitions between bands, the lowest plasmon lies at 1.16 eV, where that polarisation's ε₁ rises through zero and ε₂, with the free electrons' part, is 1.2. By axis, the lowest plasmons are: 1.16 eV across c and 0.59 eV along c.", "Up to 8 eV, the mean ε₂ of the transitions between bands has local peaks of 7.2 at 1.2 eV, 7.9 at 2.7 eV and 11 at 4.5 eV. For light polarised across c, the ε₂ of the transitions between bands is already over 1 at 0.3 eV, the lowest energy that is looked at, so no onset is given. But it falls under 1 higher up. Counting only energies below 5 eV, it stays there longest from 0.87 eV, and that stretch ends at 1.43 eV. It stays under 1 from the plasmon up to 1.43 eV, which is a clear window of 0.27 eV.", "Between 0.5 and 5 eV, a small sphere of it in water absorbs with its most prominent peak at 1.03 eV, where its cross-section for each volume is 48 μm² per μm³ and ε is −3.4 + 1.5i for the polarisation that absorbs most. The sphere's plasmon needs ε₁ near −3.5 and a small ε₂.", "From 0.64 eV to 1.10 eV the crystal is hyperbolic: ε₁ is negative for one polarisation and positive for another, and in both larger in size than ε₂. The loss matters least at 0.80 eV, where ε is −14 + 3.6i across c and 9.4 + 1.2i along c. Its lower end is set by the positive ε₁, and just beyond it ε is 2.1 + 2.4i along c. Its upper end is set by the negative ε₁, and just beyond it ε is −1.1 + 1.3i across c."]}, "run_times": {"this_property": ["r²SCAN single point with independent-particle optics (14 atoms, 432 k-points, 88 bands, k·p interpolation between the k-points): 49 s on 4 vCPUs (AMD EPYC)."]}}